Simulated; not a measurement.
{"formula": "ZnSiO3", "space_group": "R-3", "property": "barrier to an ion's migration", "of": {"ion": "Zn", "charge": 2, "mechanism": "vacancy", "path": "the easiest"}, "method": {"name": "r²SCAN in a supercell, on paths from nudged elastic bands in the learned potential PET-MAD", "program": "The DFT code, with UPET 0.3.1 and ASE 3.30 for the paths", "known_error": "For doubly charged ions in crystals without moments we have compared only four barriers with measurements, which plain r²SCAN missed by 0.1 to 0.3 eV, three of them too low."}, "notes": ["The barrier is the least energy, above the lowest form of one isolated vacancy, at which the hops that were found join into an endless path. The energy to make the vacancy, its binding to other defects, and zero-point motion are left out.", "The supercell has 80 atoms and repeats every 9.5 Å, with the crystal's lattice held. The vacancy is made by removing Zn²⁺, against a uniform background charge, so no polaron goes with it.", "The potential's own figures and the size corrections come from structures that the learned potential PET-MAD relaxed and DFT didn't. The potential was trained on r²SCAN, and has no notion of charge.", "Each energy has its own size correction, for the strain between the defect and its periodic copies, which the potential finds in a cell of 320 atoms. By a sum over point charges, the charge's interaction with its copies makes the barrier too high by about 0.8 eV divided by the static permittivity, which wasn't calculated.", "The search follows a limited number of forms and hops, and can miss a lower path.", "Fixed settings of the search for hops, unless a run says otherwise: BFGS relaxes the defect's forms to 0.015 eV/Å or for 150 steps, whichever comes first. Each hop is first relaxed halfway along, in up to 5 of the roomiest ways past the atoms in between. Only hops that may bear on a barrier, and a few more, get a band, by one of those ways. Another way gets one only if its middle lies below that band's top, so a lower way can be missed. A band starts with 5 to 9 images between its ends, and has springs of 1 eV/Å² and the improved tangent. FIRE moves it to 0.3 eV/Å or for 25 steps, and then, with its top image climbing and looser limits for the others, to 0.04 eV/Å or for 80 steps. A band that passes a resting place is split there. A top image that hasn't settled is then moved on its own, by BFGS. A hop is given up if its ends relax to other places, if over 0.12 eV/Å is left on its top image, or if an atom jumps over 2.2 Å between images. In a larger cell BFGS relaxes each form and saddle to 0.01 eV/Å or for 110 steps, with a saddle kept from moving along its unstable mode, or along its band if none is found. It counts as lost there if its fastest atom's distance to one of its 4 nearest neighbours changes by over 0.3 Å. Any band still running 120 minutes into the search is stopped, and so is any relaxation at 180 minutes.", "Fixed settings of the denser bands in PET-MAD: up to 12 hops that still have no saddle, and may decide the easiest path or the barrier that was asked for, get such bands from two starts, and keep the lower. Those have 7 to 35 images between their ends, whatever number the run has set, and springs of 5 eV/Å². FIRE moves them whole for up to 250 steps, and only then do their top images climb, by BFGS. They are given up 220 minutes into the search, and in this potential the search's other two limits on time are 180 minutes longer than usual.", "Fixed settings of DFT's correction of a hop: it takes up to 10 quasi-Newton steps, which start from the potential's force constants and move no atom over 0.2 Å. They end once the next is predicted to change the energy by under 0.02 eV, or 0.06 after the last that is allowed, and that change is added. A saddle whose first forces reach 0.15 eV/Å (rms) is also tested by a step off it, if any step is left.", "The remaining notes are on the crystal's structure and ground state.", "The gap in r²SCAN is typically 20 to 30% too narrow, by our tests."], "values": {"barrier_eV": 0.4, "path_crosses_the_crystal": "in all three directions", "hops_calculated_in_DFT": [{"between": "the plain vacancy and the plain vacancy", "length_Å": 2.9, "saddle_above_the_lowest_form_eV": 0.4}], "energy_above_the_lowest_form_eV": {"the plain vacancy": 0.0, "the split vacancy": 0.03}, "neighbours_of_the_moving_ion": {"at_the_limiting_saddle": "2 O at 1.79 Å", "nearest_other_atom_there": "O at 2.21 Å", "nearest_O_there_had_they_not_moved": "1.58 Å", "nearest_O_when_it_is_on_its_lattice_site": "6 at 1.97 to 2.30 Å"}, "size_correction_in_the_barrier_eV": -0.04, "by_the_learned_potential_alone": {"barrier_eV": 0.37, "energies_along_the_limiting_hop_without_size_correction_eV": [0.0, 0.09, 0.3, 0.41, 0.26, 0.08, 0.0], "limiting_hop_bows_by_Å": 0.2}}, "structure": {"cell": {"a": 4.748, "c": 13.774}, "sites": [["Zn", "6c", 0, 0, 0.132], ["Si", "6c", 0, 0, 0.3397], ["O", "18f", 0.0091, 0.3816, 0.9281]], "relaxed_in": "r²SCAN", "starting_structure": "a calculated one from the Open Quantum Materials Database"}, "ground_state": {"method": "r²SCAN", "program": "dft", "energy_above_hull_meV_per_atom": 115, "magnetic_order": "none"}, "notes_on_the_results": {"notes": ["As the potential relaxes it, without DFT, the vacancy is lowest on a single site. It is 0.03 eV higher when split, with one Zn between two empty sites that lie 3.64 Å apart (that Zn has 6 O at 2.04 Å and 6 Si at 2.78 Å).", "For the vacancy, DFT's energy is that of a structure which the potential relaxed and DFT didn't, since DFT's forces on it were already small. The path that was followed crosses the crystal in the ab plane. With other hops, which only the potential followed here and puts no higher than the limiting one, a path crosses the crystal in all three directions.", "On the potential's vacancy and saddle, r²SCAN found forces of 0.10 eV/Å (rms). Relaxing the saddle in r²SCAN moved atoms by up to 0.05 Å. That took 1 step for the saddle.", "Of 4 candidate hops, the potential has a finished band for each. With no correction for the cell's size, it has the limiting hop's top at 0.41 eV. The lowest hop that this calculation left to the potential is one from the plain vacancy to the split vacancy, of 1.81 Å along c, with its top at 0.25 eV.", "Joining hops into one network in all three directions takes 0.40 eV, by a calculation that rests partly on structures which only the potential relaxed.", "In the supercell the potential has 0.41 eV for the saddle that limits its own easiest path, and on the same structures, with no atom moved, a second potential, PET-OMat, has 0.51 eV.", "The remaining notes are on the crystal's structure and ground state.", "Another structure of this formula, a measured one (COD 2106565) in space group C2/c, lies 88 meV per atom below the crystal."]}, "run_times": {"this_property": ["The learned potential PET-MAD, relaxations and nudged elastic bands for a vacancy's hops, then single points of the smaller cell in PET-OMat (79 atoms, at least 4 paths, minima and saddles relaxed again with 319 atoms): 7.5 min on 16 vCPUs (Intel Xeon).", "The learned potential PET-MAD, finite-difference Hessian to precondition DFT's steps, 3 runs (79 atoms): 69 to 97 s each on 4 vCPUs (AMD EPYC), summing to 4.3 min.", "r²SCAN single point, 5 runs (79 atoms, 1 k-point, charged cell): 14 to 16 s each on 4 vCPUs (AMD EPYC), summing to 76 s.", "Together these used 2.4 vCPU-hours."]}}